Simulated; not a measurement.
{"formula": "GdBi2O4Cl", "space_group": "P4/mmm", "property": "magnetocrystalline anisotropy and orbital moments", "method": {"name": "r²SCAN with spin–orbit coupling, in the projected form, by second variation, and then self-consistently", "program": "dft", "known_error": "On insulators of Gd and Eu in our tests, the results that passed our checks missed the measured anisotropy by up to 0.4 meV for each such atom. r²SCAN has no unique form for spins that can tilt. On 60 random magnets with small cells, in the DFT code but with older PAW data and coarser k-meshes, the spin–orbit part in its multicollinear form, which we trust less, differed from the projected form's by a median of 21%, and had the other sign for 6."}, "notes": ["In the calculated order, spins are opposed in all of the Gd–Gd pairs at 3.88 Å and in none at 5.49 Å. The real crystal's pattern can be another.", "A half-filled f shell has next to no orbital moment, so its own anisotropy is small. In our tests on gadolinium and on compounds of it and of europium, the results that passed our checks missed the measured anisotropy by up to 0.4 meV for each such atom in insulators, in r²SCAN, and by up to 1.8 in metals, in PBEsol.", "The anisotropy is for 0 K, and includes the dipolar energy. We haven't tested the orbital moments against measurements.", "The remaining notes are on the crystal's structure and ground state.", "The gap in r²SCAN is typically 20 to 30% too narrow, by our tests.", "With spin–orbit coupling a gap in r²SCAN is usually too narrow, so it needn't be nearer the real one than the gap without.", "r²SCAN can choose the wrong magnetic order, or give one to a crystal that really has none."], "values": {"anisotropy_constant_MJ_per_m3": 0.068, "anisotropy_energy_meV_per_magnetic_atom": 0.058, "easy_axis": "c", "direction_is_clear_of_the_known_error": false, "orbital_moments_μB": {"spins along c": {"Gd": 0.016}, "spins along [110]": {"Gd": 0.016}}}, "structure": {"cell": {"a": 3.885, "c": 9.02}, "sites": [["Gd", "1a", 0, 0, 0], ["Bi", "2h", 0.5, 0.5, 0.2787], ["O", "4i", 0, 0.5, 0.157], ["Cl", "1b", 0, 0, 0.5]], "relaxed_in": "r²SCAN", "starting_structure": "a measured one from the Crystallography Open Database"}, "ground_state": {"method": "r²SCAN", "program": "dft", "energy_above_hull_meV_per_atom": 0, "magnetic_order": "antiferromagnetic"}, "notes_on_the_results": {"notes": ["Spin–orbit coupling is added to the collinear state by second variation, and then self-consistently. In r²SCAN the spin moments within atomic spheres are Gd ±6.89 μB. Without spin–orbit coupling, and on a rough k-mesh, the gap is about 1.8 eV. With the coupling, the narrowest in the self-consistent runs is 1.64 eV.", "The easy axis comes out as c. Spins at right angles to it, along [110], cost 0.058 meV per magnetic atom more, so K = 0.068 MJ/m³, to within about 0.003 from the k-points and their smearing. K is less than semilocal functionals can miss by for half-filled f shells, so which direction is easier isn't settled.", "In meV per magnetic atom, the energy along [110] less that along c is made of −0.044 from spin–orbit coupling in second variation, +0.013 from making it self-consistent and +0.089 from the dipolar fields between the atoms (without a sample's shape). Half the change in each element's spin–orbit energy is Gd +0.011, Bi −0.017, O −0.006, Cl +0.000. That splits what two elements cause together equally between them, and would add up to the first part if second order were exact. Here the shares add up to −0.012, which is far from it, so they are at best a rough guide to which element causes the anisotropy.", "Orbital moments are means over a site's atoms, projected on orthogonalised (Löwdin) atomic orbitals, in second variation, and positive where parallel to the atom's spin.", "The dipolar part is summed over the spin density of the run without spin–orbit coupling. It leaves out each atom's field on itself, taking an atom to be all the points that lie nearest to it.", "In its projected form, r²SCAN sees the spin density only along the direction that is being tested, so a tilt of the spins away from that direction has no exchange field.", "The finest k-mesh has 600 points, with a smearing of 0.05 eV. The directions are compared by their free energies at that smearing. The PAW data and the cutoff, of 594 eV, are the defaults of the DFT code."]}, "run_times": {"this_property": ["r²SCAN single point (16 atoms, 75 k-points, spin-polarised): 7 s on 16 vCPUs (Intel Xeon).", "NumPy and SciPy, dipolar sum over the spin density: 4 s on 16 vCPUs (Intel Xeon).", "r²SCAN single point with force-theorem magnetic anisotropy, continued from the converged state (16 atoms, 75 k-points, 600-point k-mesh for the non-self-consistent bands, spin-polarised): 58 s on 16 vCPUs (Intel Xeon).", "r²SCAN+SOC single point, 2 runs (16 atoms, 600 k-points, non-collinear): 62 s to 2.0 min each on 16 vCPUs (Intel Xeon).", "Together these used 66 vCPU-minutes."]}}